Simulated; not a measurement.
{"material": "amorphous SiO₂/largely crystalline HfO₂ with an oxide layer of 75% Al and 25% B", "family": "dipole layers between amorphous silica and largely crystalline hafnia", "design": {"dopant": "Al", "codopant": "B", "share": 25}, "added_cations_1e14_per_cm2": {"Al": 5.44, "B": 1.81}, "method": "Learned potentials made this structure. NEP89 quenched the two films, and PET-MAD relaxed them, and then, with every mass set to 25 u, melted the middle of the stack at 5000 K, held it at 3200 K for 4.5 ps, cooled it to 1400 K in 9 ps and then to 100 K, and relaxed it. r²SCAN at 500 eV (PAW, Γ point, dipole correction) then relaxed it for up to 12 steps, towards 0.12 eV/Å. Atoms tagged 0 stayed where the potentials put them, and those tagged 2 moved as one body. The undoped stacks' and crystalline oxides' values were calculated beforehand in the DFT code, with the same PAW files. A threshold shift is the vacuum step of a blank, which is the same stack with a layer of HfO₂, less this stack's.", "check_against_measurements": "This method missed its check: for six elements, differences between mean shifts were 0.32 V off, where 0.25 was allowed and predicting no change gives 0.44. That supports a large change's direction, and not its size. The other quantities are unchecked. Measured with Al alone, in other stacks: +40 mV for each 10¹⁴/cm² (Suarez-Segovia et al., IEEE Electron Device Letters), and +0.12 V for 0.56 nm of its oxide (Zheng et al., IEEE Transactions on Electron Devices, 2022). No measured shift was compared for B.", "limits": "There is no silicon channel, gate metal or fixed charge, and the layer was put at the interface by hand. The potentials have no explicit long-range electrostatics. PET-MAD's energies favour large dipoles more than r²SCAN's do, so it probably exaggerates differences between layers. The slab's free faces can set its gap. The melt's height is fixed by an assumed volume for each oxide, which the added thickness mostly repeats.", "note": "This is one small glass. Its step scatters from glass to glass by 0.6 to 1.2 V, depending on the layer, so only the mean of many is a prediction. A state's shares are as the DFT code divides it among the atoms, and another division would give other shares.", "zero_of_the_shifts": "The blank only adds HfO₂ to HfO₂, which should shift nothing, yet its vacuum step lies 0.26 ± 0.05 V from that of the stack with no layer, for an unknown cause. So the zero of these shifts is unsure by about that much, and those from the blank were mostly more negative than the measured ones.", "threshold_shift_of_all_cells_V": {"mean": 0.13, "standard_error": 0.077, "cells": 128, "mean_from_the_stack_with_no_layer": 0.394}, "r2SCAN": {"vacuum_step_hafnia_less_silica_eV": -2.458, "slab_gap_eV": 3.758, "highest_filled_state_shares": {"O": 0.96, "Si": 0.04, "Hf": 0.0, "B": 0.0, "Al": 0.0}, "lowest_empty_state_shares": {"O": 0.39, "Si": 0.0, "Hf": 0.61, "B": 0.0, "Al": 0.0}, "threshold_shift_V": 0.778, "largest_force_left_eV_per_angstrom": 0.108, "dopants": {"Al": {"effective_coordination_number": 4.08, "oxygen_bond_angstrom": 1.785, "share_of_its_oxygens_on_Si": 0.48, "share_of_its_oxygens_on_Hf": 0.48}, "B": {"effective_coordination_number": 2.94, "oxygen_bond_angstrom": 1.37, "share_of_its_oxygens_on_Si": 0.17, "share_of_its_oxygens_on_Hf": 0.33}}, "Si_O_Si_bridges": 39, "oxygens_on_one_Si": 18, "O_O_bonds": 0}, "structure_from_the_learned_potentials": {"cell_angstrom": [10.5, 10.5, 29.0], "elements": "O O Si O O Si O Si Si O O O Si O O O O O O O O O O Si O O O O O Si Si O Si Si O O O O Si O O O O Si Si O Si Si Si O O Si Si O Si O O O Si O O O Si O Si O O Si O O O Si O O Hf O O O Hf O Hf O O O O O O Hf O O Hf O O O O O Hf O Hf O Hf O Hf O Hf Hf O Hf Hf Hf O Hf O O Hf O O Hf O Hf O Hf O O O O O O O O Hf Hf O Hf O O O O Hf O Hf O O O B O Al Al O Al Al Al O Al O O O O O O O O O B", "tags": "10111001000001111011110001100110010111100010001010000010110100100001101012122121121112211211112112221122221222212121212211221221111211122221121211111111111111111111", "positions_angstrom": [[6.303, 7.088, 11.241], [4.267, 9.809, 9.076], [1.362, 1.222, 11.957], [8.152, 3.803, 19.154], [2.243, 3.511, 15.466], [1.011, 0.326, 7.029], [6.202, 9.382, 7.156], [6.768, 9.967, 13.473], [4.406, 6.244, 7.498], [1.91, 1.123, 5.927], [3.037, 5.492, 7.888], [6.726, 3.792, 5.468], [10.164, 8.204, 6.916], [1.255, 6.686, 10.09], [9.863, 5.16, 12.571], [2.533, 1.782, 12.919], [7.553, 5.214, 10.092], [7.624, 4.59, 7.886], [2.023, 0.891, 10.492], [5.596, 9.971, 12.293], [0.183, 2.24, 11.73], [0.769, 10.32, 12.821], [8.337, 10.475, 8.146], [10.288, 6.881, 9.458], [7.386, 8.302, 9.195], [2.057, 4.206, 9.713], [8.207, 9.43, 12.955], [5.408, 3.419, 7.75], [9.9, 5.67, 8.452], [4.126, 9.244, 12.363], [4.939, 6.433, 11.866], [10.489, 1.35, 7.734], [3.357, 1.663, 6.454], [2.291, 5.552, 10.638], [8.288, 2.269, 6.814], [1.877, 5.5, 12.214], [3.835, 6.057, 10.715], [1.06, 5.715, 14.6], [7.542, 6.911, 10.201], [9.252, 4.658, 5.964], [2.946, 2.609, 7.735], [0.332, 9.541, 6.303], [4.321, 7.667, 12.762], [2.288, 4.052, 8.063], [7.985, 3.82, 6.496], [8.599, 2.178, 9.45], [7.805, 3.324, 10.4], [4.647, 9.438, 7.535], [2.786, 10.196, 9.696], [0.233, 6.815, 6.281], [1.908, 10.267, 8.253], [6.268, 4.406, 8.739], [8.918, 1.454, 8.053], [4.84, 5.424, 6.132], [0.565, 6.094, 12.986], [10.433, 8.205, 8.53], [3.109, 9.297, 11.099], [6.263, 3.26, 9.95], [7.622, 9.087, 7.81], [9.136, 7.126, 10.57], [4.16, 0.255, 6.682], [5.475, 5.844, 8.706], [0.785, 4.108, 15.169], [4.175, 7.852, 7.288], [10.364, 5.351, 6.92], [8.543, 8.26, 6.757], [1.026, 4.237, 7.062], [4.248, 4.163, 18.781], [5.181, 5.13, 12.766], [4.233, 2.712, 5.538], [8.189, 3.182, 11.911], [5.255, 3.833, 6.153], [0.671, 2.162, 17.769], [6.674, 0.669, 23.472], [6.928, 2.255, 19.451], [6.677, 4.168, 23.482], [1.422, 0.666, 23.472], [8.051, 0.663, 19.463], [2.718, 9.409, 23.103], [9.806, 5.726, 18.736], [7.891, 6.094, 19.295], [9.444, 2.416, 21.712], [5.441, 0.65, 19.82], [4.882, 7.191, 16.338], [1.674, 0.791, 15.469], [9.115, 7.668, 23.524], [6.722, 5.915, 21.52], [3.326, 2.061, 14.673], [5.462, 3.919, 19.843], [6.718, 9.418, 21.514], [1.302, 6.129, 19.306], [0.378, 0.659, 19.95], [0.217, 7.755, 19.934], [10.387, 3.171, 14.256], [6.723, 2.425, 21.518], [3.94, 9.164, 17.557], [9.87, 3.759, 18.137], [1.47, 5.912, 21.52], [2.72, 2.412, 23.106], [6.674, 7.67, 23.473], [6.987, 9.46, 19.394], [7.0, 0.892, 14.247], [7.97, 9.415, 23.098], [4.19, 9.411, 21.712], [0.056, 0.666, 21.998], [7.971, 2.414, 23.102], [6.435, 10.0, 17.478], [7.971, 5.915, 23.105], [2.719, 5.91, 23.107], [0.056, 7.665, 21.999], [3.864, 7.662, 23.53], [4.462, 0.619, 18.0], [3.868, 4.161, 23.532], [8.984, 1.406, 16.512], [5.304, 7.663, 22.002], [10.306, 7.618, 16.386], [4.193, 5.913, 21.719], [7.105, 0.952, 16.214], [1.422, 7.662, 23.475], [0.059, 4.166, 22.002], [2.719, 0.35, 19.039], [1.241, 9.393, 19.365], [9.115, 0.663, 23.523], [9.442, 9.416, 21.707], [3.208, 5.24, 19.404], [3.863, 0.657, 23.525], [1.473, 2.422, 21.519], [2.09, 6.435, 17.412], [0.727, 3.976, 19.676], [2.608, 7.87, 19.467], [4.08, 7.165, 18.3], [5.31, 4.165, 22.006], [8.225, 7.996, 19.378], [1.754, 2.099, 19.456], [0.24, 7.667, 13.071], [4.195, 2.415, 21.719], [1.469, 9.413, 21.516], [9.118, 4.164, 23.526], [5.304, 0.663, 22.0], [4.745, 5.025, 17.524], [4.35, 8.976, 15.558], [1.426, 4.165, 23.48], [10.283, 9.607, 15.06], [9.443, 5.915, 21.716], [10.394, 8.93, 16.308], [3.425, 9.879, 13.74], [0.213, 0.933, 16.518], [9.867, 9.171, 13.272], [6.132, 2.12, 17.569], [5.926, 5.74, 16.4], [1.357, 6.959, 15.922], [1.682, 9.863, 14.394], [4.788, 3.264, 14.19], [9.76, 3.407, 12.629], [10.44, 4.519, 16.472], [6.207, 5.012, 14.901], [7.201, 6.01, 17.542], [0.268, 9.775, 17.376], [4.448, 0.695, 15.932], [6.128, 9.066, 14.685], [2.27, 8.363, 15.287], [5.493, 7.728, 19.652], [3.549, 2.694, 18.5], [5.406, 4.462, 13.957]]}, "structure_after_r2SCAN": {"cell_angstrom": [10.5, 10.5, 29.0], "elements": "O O Si O O Si O Si Si O O O Si O O O O O O O O O O Si O O O O O Si Si O Si Si O O O O Si O O O O Si Si O Si Si Si O O Si Si O Si O O O Si O O O Si O Si O O Si O O O Si O O Hf O O O Hf O Hf O O O O O O Hf O O Hf O O O O O Hf O Hf O Hf O Hf O Hf Hf O Hf Hf Hf O Hf O O Hf O O Hf O Hf O Hf O O O O O O O O Hf Hf O Hf O O O O Hf O Hf O O O B O Al Al O Al Al Al O Al O O O O O O O O O B", "tags": "10111001000001111011110001100110010111100010001010000010110100100001101012122121121112211211112112221122221222212121212211221221111211122221121211111111111111111111", "positions_angstrom": [[6.309, 7.056, 11.238], [4.267, 9.809, 9.076], [1.284, 1.104, 11.9], [8.05, 3.576, 19.019], [2.157, 3.368, 15.443], [1.011, 0.326, 7.029], [6.202, 9.382, 7.156], [6.764, 9.985, 13.253], [4.406, 6.244, 7.498], [1.91, 1.123, 5.927], [3.037, 5.492, 7.888], [6.726, 3.792, 5.468], [10.164, 8.204, 6.916], [1.253, 6.675, 10.088], [9.893, 4.978, 12.405], [2.392, 1.716, 12.894], [7.564, 5.195, 10.091], [7.624, 4.59, 7.886], [2.065, 0.816, 10.5], [5.549, 9.859, 12.144], [0.063, 2.056, 11.636], [0.736, 10.165, 12.7], [8.337, 10.475, 8.146], [10.288, 6.881, 9.458], [7.386, 8.302, 9.195], [2.064, 4.186, 9.707], [8.181, 9.363, 12.78], [5.408, 3.419, 7.75], [9.9, 5.67, 8.452], [4.086, 9.136, 12.259], [4.95, 6.371, 11.837], [10.489, 1.35, 7.734], [3.357, 1.663, 6.454], [2.306, 5.542, 10.601], [8.288, 2.269, 6.814], [1.914, 5.433, 12.172], [3.836, 6.082, 10.681], [0.998, 5.53, 14.482], [7.544, 6.896, 10.187], [9.252, 4.658, 5.964], [2.946, 2.609, 7.735], [0.332, 9.541, 6.303], [4.351, 7.598, 12.792], [2.288, 4.052, 8.063], [7.985, 3.82, 6.496], [8.599, 2.178, 9.45], [7.777, 3.31, 10.395], [4.647, 9.438, 7.535], [2.776, 10.132, 9.667], [0.233, 6.815, 6.281], [1.908, 10.267, 8.253], [6.268, 4.406, 8.739], [8.918, 1.454, 8.053], [4.84, 5.424, 6.132], [0.541, 5.942, 12.879], [10.433, 8.205, 8.53], [3.058, 9.131, 11.014], [6.237, 3.262, 9.946], [7.622, 9.087, 7.81], [9.133, 7.126, 10.57], [4.16, 0.255, 6.682], [5.475, 5.844, 8.706], [0.706, 3.949, 15.084], [4.175, 7.852, 7.288], [10.364, 5.351, 6.92], [8.543, 8.26, 6.757], [1.026, 4.237, 7.062], [4.142, 3.934, 18.551], [5.156, 5.033, 12.68], [4.233, 2.712, 5.538], [8.094, 3.099, 11.913], [5.255, 3.833, 6.153], [0.458, 1.94, 17.572], [6.585, 0.432, 23.256], [6.832, 2.011, 19.217], [6.588, 3.932, 23.266], [1.334, 0.43, 23.256], [7.959, 0.424, 19.261], [2.629, 9.172, 22.887], [9.707, 5.516, 18.622], [7.789, 5.874, 19.181], [9.355, 2.18, 21.497], [5.349, 0.421, 19.635], [4.911, 7.011, 16.112], [1.588, 0.618, 15.357], [9.026, 7.432, 23.308], [6.633, 5.678, 21.304], [3.234, 1.941, 14.609], [5.351, 3.673, 19.615], [6.63, 9.182, 21.299], [1.228, 5.908, 19.099], [0.289, 0.416, 19.74], [0.146, 7.537, 19.725], [10.322, 2.997, 14.176], [6.634, 2.188, 21.302], [3.758, 8.928, 17.312], [9.745, 3.586, 17.984], [1.382, 5.676, 21.304], [2.632, 2.176, 22.89], [6.586, 7.433, 23.257], [6.905, 9.236, 19.191], [6.936, 0.953, 13.923], [7.881, 9.178, 22.882], [4.102, 9.174, 21.497], [-0.032, 0.43, 21.782], [7.882, 2.178, 22.886], [6.209, 9.716, 17.327], [7.882, 5.679, 22.889], [2.63, 5.674, 22.892], [-0.033, 7.429, 21.783], [3.775, 7.426, 23.314], [4.368, 0.383, 17.82], [3.78, 3.924, 23.316], [8.792, 0.974, 16.236], [5.216, 7.426, 21.786], [10.26, 7.412, 16.21], [4.104, 5.676, 21.503], [6.899, 0.62, 15.894], [1.333, 7.426, 23.259], [-0.03, 3.929, 21.787], [2.634, 0.132, 18.87], [1.183, 9.161, 19.155], [9.026, 0.426, 23.308], [9.353, 9.18, 21.491], [3.107, 4.99, 19.199], [3.774, 0.421, 23.31], [1.384, 2.186, 21.303], [2.045, 6.25, 17.213], [0.638, 3.744, 19.482], [2.544, 7.626, 19.284], [4.002, 6.961, 18.079], [5.221, 3.928, 21.79], [8.138, 7.768, 19.231], [1.618, 1.866, 19.219], [0.18, 7.504, 12.981], [4.106, 2.179, 21.503], [1.38, 9.177, 21.3], [9.03, 3.927, 23.31], [5.216, 0.426, 21.784], [4.648, 4.825, 17.307], [4.338, 8.782, 15.371], [1.337, 3.929, 23.265], [10.238, 9.418, 14.906], [9.354, 5.679, 21.5], [10.329, 8.725, 16.142], [3.392, 9.796, 13.615], [0.047, 0.692, 16.313], [9.828, 9.022, 13.118], [6.052, 1.832, 17.36], [5.895, 5.52, 16.24], [1.322, 6.8, 15.737], [1.648, 9.712, 14.264], [4.676, 3.135, 14.048], [9.694, 3.243, 12.556], [10.321, 4.39, 16.345], [6.233, 4.758, 14.772], [7.125, 5.761, 17.422], [0.193, 9.558, 17.211], [4.388, 0.518, 15.763], [6.227, 9.237, 14.657], [2.245, 8.185, 15.088], [5.395, 7.486, 19.465], [3.434, 2.47, 18.259], [5.375, 4.29, 13.83]]}, "run_times": ["melt and quench of 2 cells with the learned potential PET-MAD, 64 runs (164 atoms): 2,180 to 7,327 s each on 4 vCPUs (AMD EPYC, Intel Xeon).", "r²SCAN relaxation, 128 runs (164 atoms): 112 to 1,046 s each on 16 vCPUs (AMD EPYC, Intel Xeon).", "HSE06 single point, 4 runs (164 atoms): 366 to 703 s each on 16 vCPUs (AMD EPYC)."]}